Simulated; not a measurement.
{"formula": "BiMgCo3O8", "space_group": "R-3m", "property": "lattice thermal conductivity", "of": {"temperature_K": 300}, "method": {"name": "the phonons' Boltzmann equation with three-phonon, four-phonon and isotope scattering, and wave-like tunnelling between branches, on forces from r²SCAN+U", "program": "The DFT code, phono3py 4.13 and FourPhonon 1.3, with our own scripts for the force constants", "known_error": "In our test of r²SCAN near 300 K on 44 crystals that are bonded in three dimensions, it lay typically 13% above single crystals' measured values and 50% above polycrystals', and one in ten was off by a factor of 2."}, "notes": ["The conductivity is a mean over directions, for the perfect lattice as it is at 0 K, whether or not that survives to this temperature.", "The force constants were fitted to the forces in 88 randomly displaced supercells, without the long-range forces of Born charges, for which the crystal's gap in r²SCAN+U is too narrow.", "The strongest bonds set the cubic forces' share, which says little of a loosely held atom.", "The carriers' medians are weighted by the heat that each mode carries, and that of the free path needn't be the product of the other two. These medians follow whichever modes still carry the heat, so more scattering can raise them.", "Branches are counted from the lowest at each wavevector.", "The phonons' mesh has 729 wavevectors, and a listed mode's share of the heat is that of all its equivalent wavevectors together. The modes nearest Γ also stand for the longer waves that the mesh misses, so their shares, and those of the lowest frequencies, depend on the mesh.", "Tunnelling between branches is in the conductivity, and is left out of the shares of the heat and of the medians.", "The grains' walls are taken to scatter every phonon. The values by axis within one grain include tunnelling.", "The crystal is taken as perfectly ordered, and any mixing of its elements on one kind of site, as in a solid solution, would usually lower the conductivity, and greatly if their masses differ widely.", "An element's sites are numbered in the order in which the structure lists them.", "Wavevectors q are in the reciprocal axes of the conventional cell.", "The vibrations are calculated without spin–orbit coupling, which can shift them with such heavy atoms.", "The remaining notes are on the crystal's structure and ground state.", "In a compound of low-spin Fe, Co or Ni without moments, the gap in r²SCAN+U can be too wide as well as too narrow."], "caution": "The crystal's structure or ground state is in some doubt; see the notes after the results.", "values": {"conductivity_W_per_m_K": 24, "conductivity_by_axis_W_per_m_K": {"a": 26, "b": 26, "c": 18}, "isotopically_pure_conductivity_W_per_m_K": 24, "conductivity_in_100_nm_grains_W_per_m_K": 12, "conductivity_by_axis_within_one_100_nm_grain_W_per_m_K": {"a": 14, "b": 14, "c": 8.4}, "frequency_below_which_heat_is_carried_in_100_nm_grains_cm-1": {"50%": 132, "90%": 287}, "percent_of_heat_by_the_lowest_three_branches_in_100_nm_grains": 49, "lattice_thermal_diffusivity_mm2_per_s": 9.1, "isochoric_heat_capacity_MJ_per_m3_K": 2.6, "heat_carriers": {"median_free_path_nm": 63, "median_speed_km_per_s": 3.4, "median_lifetime_ps": 22, "percent_of_heat_capacity_that_carries_half_the_heat": 1.7}, "frequency_below_which_heat_is_carried_cm-1": {"50%": 80, "90%": 229}, "percent_of_heat_by_frequency_cm-1": {"0 to 50": 27, "50 to 100": 32, "100 to 150": 16, "150 to 200": 13, "200 to 250": 4, "250 to 300": 4, "over 300": 4}, "percent_of_heat_by_branch": {"1": 21, "2": 21, "3": 25, "4": 7, "5": 11, "6": 3, "7 to 39": 11}, "modes_that_carry_the_most_heat": [{"branch": 3, "at": "q = (1/9, 0, 0)", "equivalent_wavevectors": 6, "frequency_cm-1": 49, "speed_km_per_s": 5.9, "lifetime_ps": 100, "percent_of_heat": 6.2}, {"branch": 2, "at": "q = (1/9, 0, 0)", "equivalent_wavevectors": 6, "frequency_cm-1": 30, "speed_km_per_s": 3.9, "lifetime_ps": 150, "percent_of_heat": 4.0}, {"branch": 2, "at": "q = (0, 1/9, 1/3)", "equivalent_wavevectors": 6, "frequency_cm-1": 37, "speed_km_per_s": 3.5, "lifetime_ps": 160, "percent_of_heat": 3.2}, {"branch": 3, "at": "q = (1/9, 0, 1/3)", "equivalent_wavevectors": 6, "frequency_cm-1": 61, "speed_km_per_s": 5.6, "lifetime_ps": 61, "percent_of_heat": 3.0}, {"branch": 1, "at": "q = (1/9, 0, 0)", "equivalent_wavevectors": 6, "frequency_cm-1": 27, "speed_km_per_s": 3.6, "lifetime_ps": 120, "percent_of_heat": 2.9}, {"branch": 1, "at": "q = (0, 1/9, 1/3)", "equivalent_wavevectors": 6, "frequency_cm-1": 37, "speed_km_per_s": 3.3, "lifetime_ps": 130, "percent_of_heat": 2.2}, {"branch": 1, "at": "q = (1/9, 0, 1/3)", "equivalent_wavevectors": 6, "frequency_cm-1": 38, "speed_km_per_s": 3.5, "lifetime_ps": 110, "percent_of_heat": 2.0}, {"branch": 3, "at": "q = (0, 0, 1/3)", "equivalent_wavevectors": 2, "frequency_cm-1": 40, "speed_km_per_s": 5.5, "lifetime_ps": 91, "percent_of_heat": 1.8}], "heat_capacity_weighted_anharmonic_linewidth_percent_of_frequency": 0.68, "cubic_forces_at_classical_thermal_displacements_percent_of_harmonic": 13, "four_phonon_percent_of_heat_carrying_phonons_scattering": 3, "tunnelling_percent_of_conductivity": 1}, "structure": {"cell": {"a": 5.706, "c": 15.498}, "sites": [["Bi", "3a", 0, 0, 0], ["Mg", "3b", 0, 0, 0.5], ["Co", "9d", 0.5, 0, 0.5], ["O", "6c", 0, 0, 0.229], ["O", "18h", 0.1552, 0.8448, 0.0993]], "relaxed_in": "r²SCAN+U (U = 2.3 eV on Co)", "starting_structure": "a calculated one from the Materials Project"}, "ground_state": {"method": "r²SCAN+U", "program": "dft", "energy_above_hull_meV_per_atom": 86, "magnetic_order": "none"}, "notes_on_the_results": {"notes": ["The conductivity would be 3% higher without four-phonon scattering, and unchanged in the relaxation-time approximation.", "Our own correction for the longest sound waves, which phono3py's mesh samples poorly, gives 12% of the conductivity.", "By the fitted force constants, the lowest optical mode at Γ is 114 cm⁻¹, moving the atoms mostly perpendicular to c, with 53% of its kinetic energy on Bi, 31% on Co and 16% on O; and the lowest mode of the waves that double the cell, at q = (0, 1/2, 1), is 53 cm⁻¹, with 71% of its kinetic energy on Bi, 11% on O (10% on O2) and 10% on Mg. A mode can be low because its atoms are heavy, so these shares needn't show which atom is held most loosely.", "A separate calculation of its harmonic spectrum, by frozen waves, found no imaginary mode at its own wavevectors.", "The remaining notes are on the crystal's structure and ground state.", "Learned potentials relaxed some other structures of this formula and put them higher, and DFT didn't calculate them, so one may still be lower."]}, "run_times": {"this_property": ["Drawing of randomly displaced supercells: 2 s on 4 vCPUs (AMD EPYC).", "r²SCAN+U single point, 92 runs: from 13 s (39 atoms, 36 k-points) to 1.7 min (65 atoms, 72 k-points) on 16 vCPUs, summing to 56 min.", "phono3py and FourPhonon, phonon Boltzmann transport with three-phonon scattering and randomly sampled four-phonon processes, after a fit of force constants to given forces (13 atoms, 729 three-phonon q-points): 4.8 min on 16 vCPUs (AMD EPYC).", "Together these used 16 vCPU-hours."]}}